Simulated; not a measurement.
{"property": "migration barrier of a dopant or an impurity", "host": "Si2N2O", "host_structure": "orthorhombic", "guest": "Mn", "defect": "interstitial Mn", "charge": 2, "unpaired_electrons": 5, "choice_of_charge": "A rough first look in r²SCAN tried the charges +3, +2, +1 and 0, and set aside +3, for which it had no lowest form that held its carriers. This one was taken as the lowest of the rest over part of the gap. It needn't be the stable one at a given Fermi level.", "definition": "The highest point of the lowest path that was found on which the guest can travel without end in at least one direction, counted from the defect's lowest form (a form is a relaxed local minimum), at a fixed charge and spin. As for diffusion in equilibrium, the path needn't pass through that form, though a guest that starts there has to get out of it first. The guest may take a host atom's site while that atom stays beside it (within 3.3 Å for the lowest form, unless the path has a lower one, and about 4.7 Å on the way, or 0.3 Å more in the larger cell). It leaves out the energy to form the defect, and any trapping at others.", "method": "Plane-wave PAW DFT in our DFT code, on the host's r²SCAN lattice, with the supercell fixed and all atoms free. Forms were relaxed from many starts and joined by climbing-image elastic bands, in r²SCAN at 420 eV, in 80 sites with one mean-value k-point. The search then went on from its low forms and hops in 240 sites with the Γ point. In all it took 88 relaxations and 36 bands in r²SCAN. r²SCAN's barrier is from single points on the deciding structures, at 520 eV with one mean-value k-point. HSE06's adds to each of those the change from r²SCAN to HSE06 in the 80-site cell, where both relaxed the forms and the bands. HSE06 had no search of its own. The number of unpaired electrons was held, and a path on which it changes could be lower. A charged cell has a uniform background, and no correction, which would nearly cancel in a barrier. There is no zero-point, thermal, spin–orbit or added dispersion term.", "known_errors": "Against measured barriers of interstitials, r²SCAN missed 13 in covalent semiconductors, mostly silicon, by 0.11 eV on average (at worst 0.75 too low); 5 of H, Li and He in TiO₂, SnO₂ and In₂O₃ by 0.42 eV on average (at worst 1.15 too low); and 10 loosely measured ones, most in nitrides, by 0.43 eV on average (at worst 1.15 too low). HSE06 did about as well. None was of a halogen or in HfO₂, ZrO₂ or Al₂O₃, and a measured barrier can include trapping or be along a harder direction. The search can miss a lower form or path. A second one, with other random starts and twice the effort, moved 3 of 97 barriers by over 0.1 eV. VASP, on the same structures, came within 0.02 eV of 18 r²SCAN barriers of closed-shell defects in hosts with a gap, on average, and 0.11 at worst.", "migration_barrier_eV": {"r2SCAN": 0.7, "HSE06": 0.68}, "r2SCAN_barrier_is_for_travel": "along [0 0 1]", "directions": {"about": "These are r²SCAN's as relaxed, and those by extent count from form A. Directions and planes are in the conventional cell, and stand for their equivalents, which together may span more dimensions than one path does. All but the lowest had a lighter search, and so are upper bounds.", "r2SCAN_barriers_by_extent_of_travel_eV": {"along [0 0 1]": 0.7}}, "path": {"about": "Structures and energies here are r²SCAN's as relaxed, before the final single points, and energies count from form A. A letter stands for all of a form's copies by symmetry, and a hop may be taken either way. Up to five of the lowest forms are listed, with those on the path. Other atoms than those named may lie well off their sites.", "forms": {"A": {"r2SCAN_energy_eV": 0.0, "is": "Mn between the sites. Nearest to the guest are 3 O at 2.18 to 2.46 Å and 2 N at 2.30 Å."}, "B": {"r2SCAN_energy_eV": 6.72, "is": "Mn between the sites, with a displaced Si atom 3.3 Å from it. Nearest to the guest are 3 N at 1.99 to 2.13 Å."}, "C": {"r2SCAN_energy_eV": 6.84, "is": "Mn on a site of Si, with a displaced Si atom 2.6 Å from it. Nearest to the guest are 3 N at 1.87 to 2.12 Å and 1 O at 2.15 Å."}}, "hops": [{"hop": 1, "between": ["A", "A"], "largest_moves": "Mn by 2.9 Å", "r2SCAN_energies_along_it_eV": [0.0, 0.19, 0.5, 0.7, 0.5, 0.16, 0.0], "is_the_highest": true}], "a_sequence_of_hops_that_repeats": [1], "at_the_highest_saddle": "Nearest to the guest are 2 O at 2.00 to 2.03 Å and 2 N at 2.47 Å."}, "r2SCAN_as_relaxed_by_sites_in_the_supercell_eV": {"80": 0.69, "240": 0.69, "80, for the larger cell's form and saddle": 0.69}, "structures": {"about": "The cells are the host's r²SCAN ones. The atoms are those within 4.5 Å of the guest, in Å from it, as r²SCAN relaxed them. The saddle needn't lie beside the lowest form.", "space_group": "Cmc2_1 (36)", "conventional_cell_ang": [[8.884, 0.0, 0.0], [0.0, 5.501, 0.0], [0.0, 0.0, 4.856]], "supercell_ang": [[8.884, 11.003, 0.0], [8.884, -11.003, 0.0], [8.884, 0.0, -14.568]], "lowest_form": ["Mn 0.00 0.00 0.00", "O 0.00 2.18 -0.01", "N 1.85 -1.24 -0.53", "N -1.85 -1.24 -0.53", "O 0.00 -0.80 2.16", "O 0.00 -0.74 -2.34", "N -2.47 1.43 -0.59", "N 2.47 1.43 -0.59", "Si -2.94 -0.05 0.19", "Si 2.94 -0.05 0.19", "Si -1.60 -1.16 -2.28", "Si 1.60 -1.16 -2.28", "N 2.49 0.10 1.84", "N -2.49 0.10 1.84", "O 0.00 -3.12 -0.07", "Si -1.60 2.70 0.19", "Si 1.60 2.70 0.19", "Si 1.59 -1.17 2.60", "Si -1.59 -1.17 2.60", "Si 1.58 -2.85 0.19", "Si -1.58 -2.85 0.19", "N 1.95 -2.67 1.85", "N -1.95 -2.67 1.85", "N -1.95 2.84 1.85", "N 1.95 2.84 1.85", "N -2.51 0.08 -3.01", "N 2.51 0.08 -3.01", "Si -2.88 1.60 -2.27", "Si 2.88 1.60 -2.27", "Si -2.88 1.61 2.62", "Si 2.89 1.61 2.62", "N 1.92 -2.67 -3.00", "N -1.92 -2.67 -3.00", "O -4.47 -0.42 -0.10", "O 4.47 -0.43 -0.10"], "highest_saddle": ["Mn 0.00 0.00 0.00", "O 0.00 1.57 1.24", "O 0.00 -1.65 -1.17", "N 2.32 0.54 0.65", "N -2.32 0.54 0.65", "Si 1.64 -2.09 -1.01", "Si -1.64 -2.09 -1.01", "Si 1.63 1.90 1.49", "Si -1.63 1.90 1.49", "N 1.91 -2.16 0.69", "N -1.91 -2.16 0.69", "Si 2.87 0.73 -1.00", "Si -2.87 0.73 -1.00", "N 2.49 -0.79 -1.74", "N -2.49 -0.79 -1.74", "N 1.88 1.94 -1.72", "N -1.88 1.94 -1.72", "Si 2.86 -0.94 1.46", "Si -2.86 -0.94 1.46", "O 0.00 1.46 -3.66", "N 1.97 3.35 0.69", "N -1.98 3.35 0.69", "Si -1.58 3.50 -0.98", "Si 1.58 3.50 -0.98", "O 0.00 -1.68 3.59", "O 0.00 3.81 -1.18", "N 2.49 -0.77 3.12", "N -2.49 -0.77 3.12", "O 0.00 -4.01 1.19", "Si 1.57 1.82 -3.43", "Si -1.57 1.82 -3.43", "N 1.97 1.98 3.14", "N -1.97 1.98 3.14", "Si 1.57 -3.70 1.46", "Si -1.57 -3.70 1.46", "N 1.93 -3.57 -1.75", "N -1.93 -3.57 -1.75"]}, "warnings_in_any_run_including_those_set_aside": {"cutoff_below_recommended": "The cutoff of 420 eV is below the recommended 500 eV.", "changed_spin": "The magnetic moment of an atom or the cell changed by 0.3 Bohr magnetons between two SCF runs.", "changed_orbitals": "An atom's p, d or f electrons moved to other orbitals or atoms between two SCF runs.", "neb_electronic_states": "The barrier may be based on energies from two different electronic states.", "neb_end_point": "The last end point is at least 0.479 eV higher than another geometry on the same side of the energy maximum, so the barrier from this end point is underestimated."}, "run_times": ["a first look at one charge, with several r²SCAN relaxations side by side, in our DFT code (81 atoms): 269 s on 16 vCPUs (AMD EPYC).", "a stretch of the search, which is many r²SCAN relaxations and elastic bands, in our DFT code, 2 runs (81 to 241 atoms): 2,705 to 5,042 s each on 16 vCPUs (AMD EPYC).", "r²SCAN single point, in our DFT code, 2 runs (81 atoms): 21 to 34 s each on 16 vCPUs (AMD EPYC).", "r²SCAN single point, at the higher cutoff and on the finer mesh, in our DFT code, 2 runs (241 atoms): 95 to 105 s each on 16 vCPUs (AMD EPYC).", "relaxations in r²SCAN and then in HSE06, in our DFT code (81 atoms): 104 s on 16 vCPUs (AMD EPYC).", "elastic bands in r²SCAN and then in HSE06, with their ends' relaxations, in our DFT code (81 atoms): 428 s on 16 vCPUs (AMD EPYC).", "HSE06 single point, in our DFT code (81 atoms): 69 s on 16 vCPUs (AMD EPYC)."]}